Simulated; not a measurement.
{"material": "amorphous SiO₂/largely crystalline HfO₂ with an oxide layer of Pr, at 3.6×10¹⁴ cations/cm²", "family": "thinner and thicker dipole layers between amorphous silica and largely crystalline hafnia", "design": {"dopant": "Pr", "codopant": null, "share": 50, "cations": 4}, "added_cations_1e14_per_cm2": {"Pr": 3.63}, "method": "Learned potentials made this structure. NEP89 quenched the two films, and PET-MAD relaxed them, and then, with every mass set to 25 u, melted the middle of the stack at 5000 K, held it at 3200 K for 4.5 ps, cooled it to 1400 K in 9 ps and then to 100 K, and relaxed it. r²SCAN in our DFT code at 500 eV (PAW, Γ point, dipole correction) then relaxed it for up to 12 steps, towards 0.12 eV/Å. Atoms tagged 0 stayed where the potentials put them, and those tagged 2 moved as one body. The undoped stacks' and crystalline oxides' values were calculated beforehand in our DFT code, with the same PAW files. A threshold shift is the vacuum step of a blank, which is the same stack with a layer of HfO₂, less this stack's. The learned potential is poor for open 4f shells, so it melted La in place of Pr, and only the DFT relaxation tells the two apart. There Pr is trivalent, with its 4f electrons held in the core, so their levels are left out of the gap. The blank's layer has as many cations as this one. What HSE06 adds to the blank is taken from a blank with eight. No cell was tested for whether bonds still join the silica to the hafnia.", "check_against_measurements": "At this dose the method failed its check. With La, Al and Y, mean shifts from the blank were 0.165 V off, where predicting no shift gives 0.166, though the three came out in the measured order. From the stack with no layer, which wasn't the check's zero, they were 0.05 V off. The measured values were interpolated or scaled from other doses, and the other elements and quantities are unchecked at this one. No measured shift was compared for Pr.", "limits": "There is no silicon channel, gate metal or fixed charge, and the layer was put at the interface by hand. The potentials have no explicit long-range electrostatics. PET-MAD's energies favour large dipoles more than r²SCAN's do, so it probably exaggerates differences between layers. The slab's free faces can set its gap. The melt's height is fixed by an assumed volume for each oxide, which the added thickness mostly repeats.", "note": "This is one small glass. Its step scatters from glass to glass by 0.6 to 1.2 V, depending on the layer, so only the mean of many is a prediction. A state's shares are as our DFT code divides it among the atoms, and another division would give other shares.", "caution": "Some of these results are doubtful; see the notes after them.", "zero_of_the_shifts": "The blank only adds HfO₂ to HfO₂, which should shift nothing, yet its vacuum step lies 0.21 ± 0.05 V from that of the stack with no layer, for an unknown cause. So the zero of these shifts is unsure by about that much, and those from the blank were mostly more negative than the measured ones.", "threshold_shift_of_all_cells_V": {"mean": -0.309, "standard_error": 0.072, "cells": 127, "mean_from_the_stack_with_no_layer": -0.095}, "r2SCAN": {"vacuum_step_hafnia_less_silica_eV": -0.861, "slab_gap_eV": 4.395, "highest_filled_state_shares": {"O": 0.95, "Si": 0.0, "Hf": 0.04, "Pr": 0.0}, "lowest_empty_state_shares": {"O": 0.4, "Si": 0.02, "Hf": 0.08, "Pr": 0.5}, "threshold_shift_V": -0.55, "largest_force_left_eV_per_angstrom": 0.374, "dopants": {"Pr": {"effective_coordination_number": 6.0, "oxygen_bond_angstrom": 2.45, "share_of_its_oxygens_on_Si": 0.39, "share_of_its_oxygens_on_Hf": 0.72}}, "Si_O_Si_bridges": 43, "oxygens_on_one_Si": 10, "O_O_bonds": 0}, "structure_from_the_learned_potentials": {"cell_angstrom": [10.5, 10.5, 28.0], "elements": "O Si O Si O O Si Si O Si O Si O O O O Si O O O O Si Si O O O Si O O O O O Si O O O O Si O O O O Si O O Si Si Si O O O Si O O Si O O O O O O Si Si O O O O O Si Si Si Si O Hf O O Hf O O O Hf Hf O O O Hf O Hf O Hf O O Hf O O O O Hf O O O O O Hf Hf O O Hf Hf O O Hf Hf O Hf O O Hf O O O O O O O O Hf O Hf O Hf O O O O O O Hf O O O Hf Hf Hf O O Pr Pr Pr O O O Pr O", "tags": "0011100001111100010101111001100101010111011010111111001101100000000000111122222221121211112122221211111121212222222221211112222111221212111121111111111111", "positions_angstrom": [[10.264, 2.8, 5.389], [2.263, 7.018, 6.934], [5.638, 4.395, 13.165], [7.012, 0.227, 12.26], [4.24, 8.827, 9.863], [3.798, 2.827, 8.178], [10.419, 5.594, 7.429], [8.931, 3.667, 5.898], [3.517, 6.931, 5.93], [5.149, 10.176, 9.724], [10.199, 0.534, 16.929], [3.633, 2.451, 9.793], [7.211, 6.442, 12.398], [4.142, 0.918, 9.928], [2.628, 7.058, 8.514], [5.298, 7.05, 7.754], [6.586, 6.3, 8.346], [0.803, 7.78, 18.794], [7.691, 7.498, 8.412], [8.942, 6.454, 10.486], [1.378, 5.684, 6.75], [8.724, 9.001, 14.015], [4.623, 1.21, 14.082], [8.981, 2.317, 9.721], [0.522, 0.314, 10.905], [4.754, 1.205, 6.237], [3.985, 2.627, 6.574], [6.257, 10.257, 10.889], [10.3, 2.736, 11.839], [5.816, 10.239, 8.208], [1.142, 0.468, 6.019], [8.351, 7.497, 14.608], [9.658, 3.0, 8.459], [1.551, 1.24, 12.982], [2.437, 2.69, 6.026], [3.108, 4.653, 12.672], [10.167, 6.987, 8.206], [7.63, 5.675, 11.078], [4.499, 3.459, 10.737], [3.585, 10.464, 14.342], [7.506, 3.908, 5.112], [1.673, 8.571, 10.512], [4.424, 3.714, 12.387], [3.308, 9.922, 7.329], [8.07, 4.144, 11.379], [5.055, 7.336, 6.167], [0.53, 9.586, 9.875], [9.066, 7.486, 9.265], [6.507, 5.727, 9.868], [7.876, 1.571, 11.972], [9.567, 8.92, 9.822], [3.21, 6.272, 12.77], [1.452, 8.335, 6.425], [1.031, 9.946, 8.426], [3.026, 7.755, 9.944], [2.115, 2.399, 10.462], [5.306, 8.948, 5.943], [3.351, 6.79, 11.185], [4.436, 6.817, 13.685], [5.923, 6.235, 5.302], [10.247, 4.506, 8.611], [1.723, 9.815, 7.004], [6.281, 4.722, 5.873], [6.855, 5.044, 7.362], [4.933, 3.802, 5.945], [8.547, 2.899, 7.281], [9.44, 5.187, 6.208], [0.447, 2.175, 7.874], [0.943, 2.064, 6.304], [4.836, 10.209, 6.902], [1.063, 1.753, 11.54], [8.771, 2.712, 11.281], [2.392, 0.132, 17.134], [7.481, 8.672, 16.548], [0.67, 6.366, 22.825], [0.665, 8.808, 22.886], [9.419, 2.42, 22.464], [2.416, 6.415, 20.866], [4.165, 6.365, 22.823], [2.417, 1.168, 20.882], [2.416, 7.661, 22.455], [2.405, 6.476, 18.736], [0.438, 3.691, 15.582], [9.416, 9.14, 21.073], [7.984, 9.496, 12.646], [5.919, 2.42, 22.464], [7.401, 7.615, 18.401], [5.909, 0.846, 18.665], [9.188, 3.011, 17.768], [0.712, 9.346, 17.427], [5.913, 6.419, 20.866], [6.483, 2.535, 17.5], [0.669, 5.002, 21.348], [2.417, 3.886, 21.067], [7.668, 8.808, 22.888], [0.667, 3.564, 22.883], [6.013, 9.982, 17.158], [9.416, 7.664, 22.457], [7.806, 0.296, 19.173], [5.993, 0.547, 13.486], [2.508, 2.914, 17.15], [0.827, 2.473, 18.96], [4.159, 10.417, 19.275], [7.689, 4.244, 17.2], [4.167, 10.254, 21.364], [0.612, 5.267, 19.263], [9.42, 6.416, 20.869], [9.374, 6.788, 18.708], [7.668, 10.256, 21.367], [5.918, 3.89, 21.069], [7.668, 1.122, 22.841], [2.417, 2.417, 22.465], [0.667, 10.254, 21.365], [9.421, 3.886, 21.065], [7.67, 5.002, 21.346], [0.67, 1.12, 22.841], [4.165, 8.806, 22.885], [9.619, 1.299, 18.717], [4.168, 1.12, 22.84], [4.354, 2.31, 18.749], [7.628, 5.207, 19.11], [4.097, 7.552, 18.2], [7.455, 4.839, 15.336], [5.918, 9.144, 21.077], [7.67, 3.565, 22.879], [5.918, 1.172, 20.882], [5.916, 7.662, 22.455], [1.67, 8.37, 15.923], [6.413, 6.092, 14.163], [0.703, 10.442, 19.248], [4.167, 5.002, 21.348], [2.416, 9.14, 21.074], [6.024, 7.564, 15.755], [9.418, 1.166, 20.883], [4.044, 5.215, 19.267], [7.665, 6.367, 22.819], [5.643, 5.033, 17.224], [2.543, 1.328, 18.759], [9.492, 8.214, 17.106], [4.632, 2.091, 15.46], [4.166, 3.563, 22.881], [4.569, 3.307, 17.066], [0.627, 4.02, 17.575], [5.717, 6.398, 18.726], [1.855, 5.652, 17.016], [1.827, 6.9, 13.359], [0.248, 6.562, 15.219], [4.056, 8.89, 16.215], [1.866, 9.284, 13.02], [9.493, 5.521, 17.176], [8.216, 9.961, 15.206], [10.336, 8.968, 13.807], [1.347, 1.735, 15.318], [4.085, 2.219, 12.938]]}, "structure_after_r2SCAN": {"cell_angstrom": [10.5, 10.5, 28.0], "elements": "O Si O Si O O Si Si O Si O Si O O O O Si O O O O Si Si O O O Si O O O O O Si O O O O Si O O O O Si O O Si Si Si O O O Si O O Si O O O O O O Si Si O O O O O Si Si Si Si O Hf O O Hf O O O Hf Hf O O O Hf O Hf O Hf O O Hf O O O O Hf O O O O O Hf Hf O O Hf Hf O O Hf Hf O Hf O O Hf O O O O O O O O Hf O Hf O Hf O O O O O O Hf O O O Hf Hf Hf O O Pr Pr Pr O O O Pr O", "tags": "0011100001111100010101111001100101010111011010111111001101100000000000111122222221121211112122221211111121212222222221211112222111221212111121111111111111", "positions_angstrom": [[10.264, 2.8, 5.389], [2.263, 7.018, 6.934], [5.646, 4.242, 13.177], [7.058, 0.236, 12.177], [4.273, 8.805, 9.856], [3.798, 2.827, 8.178], [10.419, 5.594, 7.429], [8.931, 3.667, 5.898], [3.517, 6.931, 5.93], [5.126, 10.182, 9.699], [10.412, 0.394, 16.401], [3.628, 2.422, 9.764], [7.005, 6.397, 12.328], [4.053, 0.866, 9.865], [2.628, 7.058, 8.514], [5.298, 7.05, 7.754], [6.586, 6.3, 8.346], [0.952, 7.595, 18.301], [7.691, 7.498, 8.412], [8.901, 6.443, 10.504], [1.378, 5.684, 6.75], [8.674, 8.882, 13.788], [4.649, 1.077, 13.929], [8.967, 2.368, 9.729], [0.368, 0.392, 10.732], [4.754, 1.205, 6.237], [3.985, 2.627, 6.574], [6.24, 10.364, 10.829], [10.363, 2.746, 11.826], [5.816, 10.239, 8.208], [1.142, 0.468, 6.019], [8.079, 7.482, 14.45], [9.658, 3.0, 8.459], [1.585, 1.01, 12.776], [2.437, 2.69, 6.026], [3.173, 4.553, 12.574], [10.167, 6.987, 8.206], [7.585, 5.646, 11.064], [4.569, 3.388, 10.676], [3.673, 10.27, 14.05], [7.506, 3.908, 5.112], [1.693, 8.601, 10.511], [4.468, 3.597, 12.318], [3.308, 9.922, 7.329], [8.106, 4.155, 11.438], [5.055, 7.336, 6.167], [0.507, 9.579, 9.857], [9.059, 7.462, 9.275], [6.496, 5.671, 9.835], [7.956, 1.562, 11.975], [9.566, 8.882, 9.83], [3.212, 6.166, 12.692], [1.452, 8.335, 6.425], [1.031, 9.946, 8.426], [3.043, 7.76, 9.934], [2.112, 2.418, 10.414], [5.306, 8.948, 5.943], [3.406, 6.77, 11.146], [4.324, 6.785, 13.724], [5.923, 6.235, 5.302], [10.247, 4.506, 8.611], [1.723, 9.815, 7.004], [6.281, 4.722, 5.873], [6.855, 5.044, 7.362], [4.933, 3.802, 5.945], [8.547, 2.899, 7.281], [9.44, 5.187, 6.208], [0.447, 2.175, 7.874], [0.943, 2.064, 6.304], [4.836, 10.209, 6.902], [1.054, 1.7, 11.433], [8.82, 2.729, 11.301], [2.527, -0.046, 16.681], [7.585, 8.612, 16.333], [0.767, 6.091, 22.296], [0.762, 8.533, 22.358], [9.517, 2.145, 21.935], [2.513, 6.14, 20.337], [4.263, 6.09, 22.294], [2.514, 0.893, 20.353], [2.513, 7.386, 21.926], [2.501, 6.255, 18.234], [0.54, 3.613, 15.142], [9.514, 8.865, 20.544], [7.956, 9.426, 12.44], [6.016, 2.145, 21.935], [7.589, 7.499, 18.15], [5.957, 0.688, 18.189], [9.262, 2.766, 17.267], [0.845, 9.168, 16.92], [6.011, 6.144, 20.337], [6.499, 2.417, 17.128], [0.766, 4.728, 20.819], [2.514, 3.611, 20.538], [7.765, 8.533, 22.36], [0.765, 3.29, 22.354], [6.014, 9.88, 16.659], [9.514, 7.389, 21.928], [7.889, 0.03, 18.573], [6.09, 0.532, 13.44], [2.548, 2.822, 16.874], [0.845, 2.251, 18.543], [4.24, 10.196, 18.759], [7.799, 4.009, 16.729], [4.264, 9.98, 20.836], [0.738, 5.065, 18.785], [9.517, 6.141, 20.341], [9.528, 6.652, 18.279], [7.766, 9.981, 20.838], [6.016, 3.616, 20.54], [7.766, 0.848, 22.312], [2.515, 2.143, 21.936], [0.764, 9.98, 20.836], [9.518, 3.611, 20.536], [7.768, 4.727, 20.817], [0.768, 0.846, 22.312], [4.262, 8.531, 22.356], [9.71, 1.058, 18.203], [4.266, 0.845, 22.311], [4.406, 2.119, 18.452], [7.614, 4.968, 18.555], [4.127, 7.378, 17.832], [7.858, 4.757, 14.883], [6.016, 8.869, 20.548], [7.768, 3.29, 22.35], [6.015, 0.897, 20.353], [6.014, 7.387, 21.926], [1.78, 8.245, 15.388], [6.435, 5.911, 14.157], [0.78, 10.212, 18.738], [4.264, 4.727, 20.819], [2.513, 8.866, 20.545], [6.097, 7.279, 15.934], [9.515, 0.892, 20.355], [4.216, 4.896, 18.593], [7.763, 6.093, 22.29], [5.788, 4.871, 16.499], [2.614, 1.146, 18.315], [9.612, 8.066, 16.688], [4.492, 1.942, 15.295], [4.264, 3.288, 22.352], [4.58, 3.284, 16.886], [0.665, 3.823, 17.15], [5.868, 6.272, 18.045], [1.885, 5.516, 16.513], [1.734, 6.652, 13.106], [0.178, 6.24, 14.824], [4.148, 8.654, 15.832], [1.843, 9.04, 13.01], [9.582, 5.332, 16.816], [8.319, 9.903, 14.98], [10.229, 8.585, 13.525], [1.6, 1.632, 14.993], [4.081, 2.088, 12.792]]}, "notes_on_the_results": {"known_limit": "Where our DFT code holds a lanthanide's 4f shell in the core, it uses pslibrary's PAW files with an added f projector. That projector was set by agreement with VASP, so a repeat in VASP isn't wholly independent. "}, "run_times": ["melt and quench of 2 cells with the learned potential PET-MAD, 64 runs (154 atoms): 2,975 to 7,373 s each on 4 vCPUs (AMD EPYC, Intel Xeon).", "r²SCAN relaxation in our DFT code, 128 runs (154 atoms): 126 to 710 s each on 16 vCPUs (AMD EPYC, Intel Xeon).", "HSE06 single point in our DFT code, 4 runs (154 atoms): 412 to 942 s each on 16 vCPUs (AMD EPYC, Intel Xeon)."]}